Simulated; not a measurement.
{"formula": "BaMg2AgAu4", "space_group": "R-3m", "property": "electric field gradients and quadrupole couplings", "method": {"name": "r²SCAN", "program": "dft", "known_error": "These runs use's own PAW data, which differ from the ground state's."}, "notes": ["The gradients are for atoms at rest. Vzz is the tensor's principal value of largest size. A coupling is the size of eQVzz/h, for the isotope's tabulated quadrupole moment Q (Stone, IAEA, INDC(NDS)-0833, 2021). A site's number counts its element's sites in the structure's order.", "Spin–orbit coupling is left out, which can move the gradients at and beside Au. In our tests it moved some heavy elements' by next to nothing, and Bi's in Bi₂Se₃ by over half."], "caution": "Some of these results are doubtful; see the notes after them.", "structure": {"cell": {"a": 4.619, "c": 29.192}, "sites": [["Ba", "3a", 0, 0, 0], ["Mg", "6c", 0, 0, 0.2273], ["Ag", "3b", 0, 0, 0.5], ["Au", "6c", 0, 0, 0.127], ["Au", "6c", 0, 0, 0.4055]], "relaxed_in": "r²SCAN", "starting_structure": "a calculated one from the Alexandria database"}, "values": {"sites": {"Ba": {"Vzz_1e21_V_per_m2": -6.84, "asymmetry": 0.0, "isotope": "137Ba", "quadrupole_coupling_size_MHz": 39.0, "highest_NQR_line_MHz": 19.5}, "Mg": {"Vzz_1e21_V_per_m2": 1.67, "asymmetry": 0.0, "isotope": "25Mg", "quadrupole_coupling_size_MHz": 8.05, "highest_NQR_line_MHz": 2.42}, "Ag": {"Vzz_1e21_V_per_m2": 1.04, "asymmetry": 0.0}, "Au1": {"Vzz_1e21_V_per_m2": 9.25, "asymmetry": 0.0, "Vzz_axis": "along c (towards a neighbouring Mg)", "isotope": "197Au", "quadrupole_coupling_size_MHz": 122, "highest_NQR_line_MHz": 61.2}, "Au2": {"Vzz_1e21_V_per_m2": -3.64, "asymmetry": 0.0, "Vzz_axis": "along c (towards a neighbouring Ag)", "isotope": "197Au", "quadrupole_coupling_size_MHz": 48.1, "highest_NQR_line_MHz": 24.1}}}, "ground_state": {"method": "r²SCAN", "program": "dft", "energy_above_hull_meV_per_atom": 105, "magnetic_order": "none"}, "notes_on_the_results": {"notes": ["By Löwdin's projections in the DFT code, Au1's d orbitals hold 9.83 electrons, and dxy + dx²−y² − (dxz + dyz)/2 − dz² is 0.00, with z along the axis of Vzz; Au2's d orbitals hold 9.78 electrons, and dxy + dx²−y² − (dxz + dyz)/2 − dz² is 0.00, with z along the axis of Vzz. These counts move charge from anions to cations, so they compare only between sites with like neighbours, and to about 0.03 electron. A positive imbalance makes Vzz more positive, but uneven p orbitals, which aren't counted, often outweigh it.", "The gradient at Au1 and Au2 is less sure than the known error says. Those of linear gold(I) were 11 to 38% too small, and those of square-planar gold(III) up to 1.9 mm/s off, most of all where the measured one is near zero.", "At Ba, Mg and Ag, a coarser mesh of k-points may change the gradient by up to a quarter, or by 0.04 × 10²¹ V/m² where it is small."]}, "run_times": {"this_property": ["r²SCAN single point with electric field gradients (8 atoms, 2,700 k-points): 84 s on 4 vCPUs (Intel Xeon).", "r²SCAN single point with electric field gradients on a coarser k-mesh as a check (8 atoms, 1,323 k-points): 94 s on 4 vCPUs (Intel Xeon).", "r²SCAN single point (8 atoms, 578 k-points): 64 s on 4 vCPUs (Intel Xeon).", "Together these used 16 vCPU-minutes."]}}